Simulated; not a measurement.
{"formula": "AuInSe2", "space_group": "P4_2/m", "property": "effective masses", "method": {"name": "r²SCAN+rVV10 without spin–orbit coupling or phonons, as the bare bands' conductivity masses, averaged over each edge's carriers at 300 K", "program": "The DFT code and BoltzTraP2 26.3.1", "known_error": "In our tests against HSE06 with spin–orbit coupling, r²SCAN's mean masses were 8% off for the electrons of 12 semiconductors and 13% off for the holes of nine, which were mostly too light."}, "notes": ["A carrier's mass is the harmonic mean over directions.", "The distance to the next band is the least at one k-point, among the states within 0.1 eV of the edge.", "Spin–orbit coupling on its heavy atoms can change the masses markedly.", "The remaining notes are on the crystal's structure and ground state.", "The gap in r²SCAN+rVV10 is typically 20 to 30% too narrow, by our tests."], "caution": "The crystal's structure or ground state is in some doubt; see the notes after the results.", "structure": {"cell": {"a": 5.904, "c": 6.926}, "sites": [["Au", "2c", 0, 0.5, 0], ["In", "2e", 0, 0, 0.25], ["Se", "4j", 0.2753, 0.1963, 0]], "relaxed_in": "r²SCAN+rVV10", "starting_structure": "a calculated one from the Open Quantum Materials Database"}, "values": {"electron_mass_mₑ": 0.72, "electron_masses_by_direction_mₑ": {"in the ab plane": 0.74, "along c": 0.69}, "electron_density_of_states_mass_mₑ": 0.66, "effective_density_of_conduction_states_at_300_K_per_cm3": 1.4e+19, "conduction_bottom_at": "Γ", "distance_to_the_next_conduction_band_eV": 0.29, "hole_mass_mₑ": 0.87, "hole_masses_by_direction_mₑ": {"in the ab plane": 1.3, "along c": 0.53}, "hole_density_of_states_mass_mₑ": 1.6, "effective_density_of_valence_states_at_300_K_per_cm3": 5.1e+19, "valence_top_at": "R", "distance_to_the_next_valence_band_eV": 0.29}, "ground_state": {"method": "r²SCAN+rVV10", "program": "dft", "energy_above_hull_meV_per_atom": 64, "magnetic_order": "none"}, "notes_on_the_results": {"notes": ["The remaining notes are on the crystal's structure and ground state.", "Another structure of this formula, one from OQMD in space group I-42m, lies 49 meV per atom below the crystal."]}, "run_times": {"this_property": ["r²SCAN+rVV10 single point with band energies (8 atoms, 36 k-points, bands at 35 k-points): 14 s on 4 vCPUs (AMD EPYC).", "r²SCAN+rVV10 single point with band energies, 5 runs (8 atoms, 36 k-points): from 8 s (bands at 101 k-points) to 14 s (bands at 320 k-points) on 16 vCPUs (AMD EPYC), summing to 57 s.", "BoltzTraP2, band interpolation and Boltzmann transport (8 atoms, 5 bands, 591 irreducible k-points): 17 s on 4 vCPUs (AMD EPYC).", "Together these used 17 vCPU-minutes."]}}